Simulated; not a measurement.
{"formula": "Zr2Sb", "space_group": "I4/mmm", "property": "electron–phonon coupling and superconductivity", "method": {"name": "Harmonic phonons and their coupling to the electrons by linear response in PBEsol, with spin–orbit coupling, and then the isotropic Eliashberg equations, with an assumed μ* of 0.13, the conventional value (arXiv:cond-mat/9604124), which we take at the phonons' root mean square energy", "program": "dft", "known_error": "In our tests on 11 heavy superconductors it gave 0.4 to 3.4 times the measured transition temperatures, and typically 0.8 times."}, "notes": ["The mesh of phonons stands for a supercell 12 Å wide. The electrons' smearing of 0.4 eV, with which the phonons were calculated, can hide a weak charge-density wave. For the sums over the Fermi surface, the phonons and their coupling were interpolated onto a much denser mesh.", "Our own script gets the gap at 0 K, which is Δ and not 2Δ, from the isotropic transition by Mitrović's fit, the coherence length from that gap, and the penetration depth from λ and the plasma energy, as means over directions for a crystal without defects.", "It's in PBEsol since the DFT code's linear response in r²SCAN doesn't take spin–orbit coupling."], "caution": "Some of these results are doubtful; see the notes after them.", "values": {"electron_phonon_coupling_lambda": 0.55, "lambda_by_the_element_that_moves": {"Zr": 0.37, "Sb": 0.18}, "three_lowest_branches_share_of_lambda_percent": 35, "most_strongly_coupled_share_of_the_zone_that_gives_half_of_lambda_percent": 38, "superconducting_temperature_K": 1.6, "superconducting_temperature_at_other_mu_star_K": {"0.10": 2.6, "0.16": 0.93}, "superconducting_temperature_anisotropic_K": 1.8, "superconducting_temperature_by_mcmillans_formula_K": 1.9, "superconducting_temperature_by_allen_and_dynes_formula_K": 2.0, "superconducting_gap_meV": 0.25, "gap_spread_percent": 49, "london_penetration_depth_nm": 69, "coherence_length_nm": 190, "sommerfeld_coefficient_with_phonon_enhancement_mJ_per_K2_per_mol_of_formula_units": 9.5, "states_of_both_spins_at_fermi_level_per_eV_per_atom": 0.87, "plasma_energy_eV": 3.6, "root_mean_square_fermi_speed_1e6_m_per_s": 0.35, "coupling_weighted_logarithmic_mean_phonon_energy_meV": 14, "coupling_weighted_root_mean_square_phonon_energy_meV": 18, "lambda_times_mean_square_phonon_energy_meV2": 180, "phonon_energy_below_which_half_of_lambda_lies_meV": 16, "highest_phonon_energy_meV": 32}, "structure": {"cell": {"a": 4.134, "c": 15.928}, "sites": [["Zr", "4c", 0, 0.5, 0], ["Zr", "4e", 0, 0, 0.1769], ["Sb", "4e", 0, 0, 0.3614]], "relaxed_in": "r²SCAN", "starting_structure": "a calculated one from the Materials Project"}, "ground_state": {"method": "r²SCAN", "program": "dft", "energy_above_hull_meV_per_atom": 0, "magnetic_order": "none"}, "notes_on_the_results": {"notes": ["The values aren't for the structure given, but for the one to which it relaxes again in PBEsol without spin–orbit coupling, where its volume is 3.4% smaller.", "The density of states is averaged over much less than 0.1 eV, and a mean over that range differs from it.", "The anisotropic transition temperature is from equations that let the gap vary over the Fermi surface, and follow the density of states away from the Fermi level. At a quarter of that temperature, the middle 90% of the states at the Fermi level have gaps of 0.20 to 0.34 meV, a spread of 49% of their mean.", "With an eighth of the points on the mesh for the Fermi surface, λ comes out 4% lower, and the transition 0.3 K lower. The full mesh's density of states is within 3% of the converged one. The phonons' own mesh wasn't refined. The phonons were calculated directly at none of the wavevectors that would double the primitive cell, so an instability there could be missed."]}, "run_times": {"this_property": ["PBEsol single point, 2 runs (6 atoms): 6 s (64 k-points) and 12 s (800 k-points) on 4 vCPUs (AMD EPYC).", "PBEsol relaxation (6 atoms, 400 k-points, 6 steps): 21 s on 4 vCPUs (AMD EPYC).", "PBEsol+SOC DFPT electron–phonon coupling with its ground state, Boltzmann resistivity and Eliashberg equations (6 atoms, 243 k-points, 9-point q-mesh, 9,000-point fine k- and q-mesh): 61 min on 60 vCPUs (Intel Xeon).", "Together these used 61 vCPU-hours."]}}